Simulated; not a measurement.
{"formula": "Hf5NbC5", "space_group": "C2/m", "property": "orbital make-up of the electronic states", "method": {"name": "r²SCAN, with Löwdin's projections of the states", "program": "our DFT code", "known_error": "In our tests on 61 crystals, our DFT code and VASP agreed within 0.05 eV on a centre and 1 point on a share nine times in ten, but another choice of orbitals often changes a share by 10 to 60% of itself, and typically moves a centre by 0.1 eV, or by 0.3 for an early metal's d and 0.7 for a metal's p."}, "notes": ["Our DFT code projects the states on free atoms' orbitals, made orthogonal by Löwdin's method, and our own script averages over energy, so counts and shares are approximate.", "A shell's centre is the mean energy of the middle 80% of its filled states, over all its element's atoms, and its marks are the means around their 10% and 90% points. Its count includes its share of the bonds, so a formally empty shell has one too.", "Energies are from the Fermi level, and states are counted down to −17 eV. A shell may have gaps between its marks, so its centre is a mean and needn't be a level. Weight in a distant band can pull a mark far out, and the centre too.", "Densities of states are of both spins, and are converged to about 5%, except beside narrow peaks and in dips. Those at the Fermi level are averaged over about 0.1 eV, so beside a steep edge they take in its tail.", "The rest of the states lies in shells that aren't named, such as most elements' outer s, or in no orbital, as between the atoms. Most metals' empty p shells aren't projected on, so their neighbours' counts and shares take in part of that weight.", "These states are calculated without spin–orbit coupling, which would split Hf 5d."], "structure": {"cell": {"a": 10.275, "b": 4.597, "c": 6.526, "beta": 108.44}, "sites": [["Hf", "2a", 0, 0, 0], ["Hf", "4i", 0.3251, 0, 0.1712], ["Hf", "4i", 0.3302, 0, 0.6552], ["Nb", "2c", 0, 0, 0.5], ["C", "2d", 0, 0.5, 0.5], ["C", "4i", 0.1649, 0, 0.8322], ["C", "4i", 0.1668, 0, 0.3342]], "relaxed_in": "r²SCAN", "starting_structure": "a calculated one from the Alexandria database"}, "values": {"filled_shells": {"Hf 5d": {"electrons_per_atom": 2.8, "centre_eV": null, "lower_mark_eV": null, "upper_mark_eV": -0.9}, "Nb 4d": {"electrons_per_atom": 3.8, "centre_eV": null, "lower_mark_eV": null, "upper_mark_eV": -1.5}, "C 2p": {"electrons_per_atom": 3.3, "centre_eV": -3.59, "lower_mark_eV": -5.5, "upper_mark_eV": -1.9}}, "states_at_the_fermi_level_per_eV_per_atom": 0.26, "mean_states_per_eV_per_atom_in_ranges_from_the_fermi_level": {"−1.5 to 0 eV": 0.24, "−0.3 to 0 eV": 0.24, "0 to 0.3 eV": 0.34, "0 to 1.5 eV": 0.35}, "shares_at_the_fermi_level_percent": {"Hf 5d": 64, "C 2p": 21, "Nb 4d": 10, "the rest": 4}, "states_at_the_fermi_level_per_eV_per_atom_of_its_element": {"Hf 5d": 0.37, "Nb 4d": 0.3, "C 2p": 0.12}}, "ground_state": {"method": "r²SCAN", "program": "our DFT code", "energy_above_hull_meV_per_atom": 75, "magnetic_order": "none"}, "notes_on_the_results": {"notes": ["Part of Hf 5d lies far down, among the s bands, which pull its lower mark down to −9.8 eV, and can pull its centre too, which comes out at −3.69 eV, so neither is given as a value.", "Part of Nb 4d lies far down, among the s bands, which pull its lower mark down to −9.2 eV, and can pull its centre too, which comes out at −3.98 eV, so neither is given as a value.", "Within 1.5 eV of the Fermi level the density of states, per eV and atom and averaged over about 0.1 eV, is highest (0.45) at +0.85 eV. Within 1.5 eV of the Fermi level it is lowest (0.15) at −1.00 eV."]}, "run_times": {"this_property": ["Our DFT code, r²SCAN single point with density of states (11 atoms, 486 k-points, 2,816-point k-mesh for the density of states): 62 s on 16 vCPUs (AMD EPYC)."]}}